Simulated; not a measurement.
{"material": "amorphous Si₀.₈Ti₀.₂O₁.₇₁N₀.₁₉ on 4H-SiC", "family": "amorphous insulators on GaN and silicon carbide", "design": {"channel": "4H-SiC", "host": "Si", "guest": "Ti", "share": 0.2, "nitrogen": 0.1}, "what": "one periodic stack of amorphous Si₀.₈Ti₀.₂O₁.₇₁N₀.₁₉ and 4H-SiC(0001), with two interfaces", "formula": "Ti7C120H24N8O70Si148", "method": "Quenched from the melt with the learned potential PET-MAD, and partly relaxed in r²SCAN with the channel's inner planes held. The barriers use this stack's line-up, HSE06 edges for the channel, and dielectric-dependent PBE0 edges for the vibrating glass. The channel is two mirrored halves, whose backs are capped with hydrogen and face each other across a gap.", "check_against_measurements": {"summary": "Barriers for holes were compared with 18 photoemission values from three groups, mostly of simple oxides on GaN. A change of insulator within one group's values was 0.63 eV off, against 1.03 eV for predicting no change, but among the metal oxides alone it was hardly better than predicting no change. Barriers for electrons failed the same check (1.6 eV off, no better than no change), and oxynitrides, the interface's own dipole and the other properties are unchecked.", "properties": {"barrier for holes": {"bar": "missed, with an error in a change of 0.63 eV, where 0.5 was allowed and predicting no change gives 1.03", "least_change_taken_as_resolved": "0.65 eV"}}, "failed": {"barrier for electrons": "an error in a change of 1.63 eV, against a bar of 0.50 and 1.60 for predicting no change"}}, "known_limit": "Against 12 measured cases on GaN and SiC, ten of this method's conduction edges were within about 0.8 eV, as often high as low. MgO's was about 3 eV too low, and that of an oxide of Al and Ti 1.5 eV too high. So a change in the barrier for electrons between insulators was no better than predicting none.", "caveats": ["By our own rule, a cell is partly crystallised if its cations' strongest Bragg peak is over half a perfect crystal's. Glassy ones have 0.15 to 0.4 of it, and some lie between.", "The hybrid's gaps of these glasses can miss those of real films by about 2 eV either way. Silica's is 9.9 eV against a measured 8.9 (Afanas'ev and Stesmans, 2000), and MgO's barriers on GaN are 2.3 eV for holes and 0.1 for electrons, against a measured 1.2 and 2.8 (Supardan and colleagues, 2019)."], "against_photoemission": "This very pair wasn't compared. In the check's SiO₂ on 4H-SiC, the insulator's conduction edge over the channel's valence edge is 0.13 eV above one group's measured value, and the barrier for holes is 0.88 eV above one group's measured value. Nitrogen moves the valence edge, and this design may miss by another amount.", "quench_ps": 13.8, "partly_crystallised": false, "strongest_bragg_peak_of_the_cations": 0.262, "barriers_ev": {"electrons": 2.125, "holes": 1.613}, "r2scan_gap_at_one_k_point_ev": 2.245, "largest_force_left_ev_angstrom": 0.058, "structure_from_learned_potential": {"lattice_angstrom": [[9.228, 5.328, 0.0], [-9.228, 5.328, 0.0], [0.0, 0.0, 45.182]], "sites_fractional": [["Si", 0.0, 0.5051, 0.6088], ["Si", 0.1627, 0.8292, 0.6091], ["Si", 0.0077, 0.0104, 0.6067], ["Si", 0.1692, 0.3357, 0.607], ["Si", 0.341, 0.6697, 0.6071], ["Si", 0.3349, 0.17, 0.6058], ["Si", 0.4969, 0.501, 0.6052], ["Si", 0.6688, 0.8352, 0.6063], ["Si", 0.4941, 0.996, 0.6041], ["Si", 0.662, 0.3383, 0.6049], ["Si", 0.8311, 0.6719, 0.6062], ["Si", 0.82, 0.1644, 0.6068], ["C", 0.169, 0.6675, 0.5941], ["C", 0.3273, 0.9976, 0.5933], ["C", 0.1698, 0.1712, 0.5917], ["C", 0.331, 0.501, 0.592], ["C", 0.5032, 0.835, 0.5915], ["C", 0.4976, 0.3357, 0.5911], ["C", 0.6648, 0.668, 0.592], ["C", 0.8358, 0.0045, 0.5936], ["C", 0.6605, 0.1691, 0.5917], ["C", 0.8338, 0.5039, 0.5934], ["C", 0.0013, 0.838, 0.5938], ["C", 0.9957, 0.3333, 0.5959], ["Si", 0.1672, 0.6669, 0.5516], ["Si", 0.3312, 0.9989, 0.551], ["Si", 0.1674, 0.1675, 0.5505], ["Si", 0.3327, 0.5, 0.5506], ["Si", 0.5004, 0.833, 0.5503], ["Si", 0.4993, 0.3336, 0.5501], ["Si", 0.6663, 0.6669, 0.5505], ["Si", 0.8339, 0.0009, 0.5511], ["Si", 0.6658, 0.1671, 0.5503], ["Si", 0.8338, 0.5009, 0.5511], ["Si", 0.0008, 0.8345, 0.5513], ["Si", 0.9992, 0.3335, 0.5519], ["C", 0.1667, 0.5, 0.537], ["C", 0.3333, 0.8333, 0.537], ["C", 0.1667, 1.0, 0.537], ["C", 0.3333, 0.3333, 0.537], ["C", 0.5, 0.6667, 0.537], ["C", 0.5, 0.1667, 0.537], ["C", 0.6667, 0.5, 0.537], ["C", 0.8333, 0.8333, 0.537], ["C", 0.6667, 1.0, 0.537], ["C", 0.8333, 0.3333, 0.537], ["C", 0.0, 0.6667, 0.537], ["C", 0.0, 0.1667, 0.537], ["Si", 0.1667, 0.5, 0.4951], ["Si", 0.3333, 0.8333, 0.4951], ["Si", 0.1667, 1.0, 0.4951], ["Si", 0.3333, 0.3333, 0.4951], ["Si", 0.5, 0.6667, 0.4951], ["Si", 0.5, 0.1667, 0.4951], ["Si", 0.6667, 0.5, 0.4951], ["Si", 0.8333, 0.8333, 0.4951], ["Si", 0.6667, 1.0, 0.4951], ["Si", 0.8333, 0.3333, 0.4951], ["Si", 0.0, 0.6667, 0.4951], ["Si", 0.0, 0.1667, 0.4951], ["C", 0.1667, 0.6667, 0.4811], ["C", 0.3333, 0.0, 0.4811], ["C", 0.1667, 0.1667, 0.4811], ["C", 0.3333, 0.5, 0.4811], ["C", 0.5, 0.8333, 0.4811], ["C", 0.5, 0.3333, 0.4811], ["C", 0.6667, 0.6667, 0.4811], ["C", 0.8333, 0.0, 0.4811], ["C", 0.6667, 0.1667, 0.4811], ["C", 0.8333, 0.5, 0.4811], ["C", 0.0, 0.8333, 0.4811], ["C", 0.0, 0.3333, 0.4811], ["Si", 0.1667, 0.6667, 0.4393], ["Si", 0.3333, 0.0, 0.4393], ["Si", 0.1667, 0.1667, 0.4393], ["Si", 0.3333, 0.5, 0.4393], ["Si", 0.5, 0.8333, 0.4393], ["Si", 0.5, 0.3333, 0.4393], ["Si", 0.6667, 0.6667, 0.4393], ["Si", 0.8333, 0.0, 0.4393], ["Si", 0.6667, 0.1667, 0.4393], ["Si", 0.8333, 0.5, 0.4393], ["Si", 0.0, 0.8333, 0.4393], ["Si", 0.0, 0.3333, 0.4393], ["C", 1.0, 0.5, 0.4255], ["C", 0.1667, 0.8333, 0.4255], ["C", 0.0, 0.0, 0.4255], ["C", 0.1667, 0.3333, 0.4255], ["C", 0.3333, 0.6667, 0.4255], ["C", 0.3333, 0.1667, 0.4255], ["C", 0.5, 0.5, 0.4255], ["C", 0.6667, 0.8333, 0.4255], ["C", 0.5, 1.0, 0.4255], ["C", 0.6667, 0.3333, 0.4255], ["C", 0.8333, 0.6667, 0.4255], ["C", 0.8333, 0.1667, 0.4255], ["Si", 1.0, 0.5, 0.3836], ["Si", 0.1667, 0.8333, 0.3836], ["Si", 0.0, 0.0, 0.3836], ["Si", 0.1667, 0.3333, 0.3836], ["Si", 0.3333, 0.6667, 0.3836], ["Si", 0.3333, 0.1667, 0.3836], ["Si", 0.5, 0.5, 0.3836], ["Si", 0.6667, 0.8333, 0.3836], ["Si", 0.5, 1.0, 0.3836], ["Si", 0.6667, 0.3333, 0.3836], ["Si", 0.8333, 0.6667, 0.3836], ["Si", 0.8333, 0.1667, 0.3836], ["C", 0.1667, 0.6667, 0.3697], ["C", 0.3333, 0.0, 0.3697], ["C", 0.1667, 0.1667, 0.3697], ["C", 0.3333, 0.5, 0.3697], ["C", 0.5, 0.8333, 0.3697], ["C", 0.5, 0.3333, 0.3697], ["C", 0.6667, 0.6667, 0.3697], ["C", 0.8333, 0.0, 0.3697], ["C", 0.6667, 0.1667, 0.3697], ["C", 0.8333, 0.5, 0.3697], ["C", 0.0, 0.8333, 0.3697], ["C", 0.0, 0.3333, 0.3697], ["H", 0.1667, 0.6667, 0.346], ["H", 0.3333, 0.0, 0.346], ["H", 0.1667, 0.1667, 0.346], ["H", 0.3333, 0.5, 0.346], ["H", 0.5, 0.8333, 0.346], ["H", 0.5, 0.3333, 0.346], ["H", 0.6667, 0.6667, 0.346], ["H", 0.8333, 0.0, 0.346], ["H", 0.6667, 0.1667, 0.346], ["H", 0.8333, 0.5, 0.346], ["H", 0.0, 0.8333, 0.346], ["H", 0.0, 0.3333, 0.346], ["Si", 0.0005, 0.5021, 0.0034], ["Si", 0.1631, 0.8299, 0.999], ["Si", 0.0006, 0.005, 0.001], ["Si", 0.1627, 0.3328, 0.0016], ["Si", 0.3375, 0.671, 0.9967], ["Si", 0.3272, 0.1697, 0.0019], ["Si", 0.5, 0.497, 0.999], ["Si", 0.6699, 0.8459, 0.9982], ["Si", 0.5031, 0.006, 0.0001], ["Si", 0.6659, 0.3386, 0.9994], ["Si", 0.8364, 0.6687, 0.9998], ["Si", 0.8354, 0.1734, 0.0021], ["C", 0.1706, 0.6688, 0.0135], ["C", 0.3309, 1.0, 0.012], ["C", 0.1632, 0.1695, 0.0163], ["C", 0.3336, 0.5019, 0.0117], ["C", 0.4999, 0.8357, 0.013], ["C", 0.4992, 0.3333, 0.0146], ["C", 0.6677, 0.6717, 0.0109], ["C", 0.8344, 0.0043, 0.0145], ["C", 0.6672, 0.1726, 0.0144], ["C", 0.833, 0.5022, 0.0147], ["C", 0.0007, 0.8362, 0.0135], ["C", 0.0013, 0.3375, 0.0154], ["Si", 0.1683, 0.6676, 0.0557], ["Si", 0.3327, 0.9995, 0.0552], ["Si", 0.1659, 0.1673, 0.0569], ["Si", 0.3337, 0.5007, 0.055], ["Si", 0.4997, 0.8333, 0.0552], ["Si", 0.5001, 0.3333, 0.056], ["Si", 0.667, 0.668, 0.0547], ["Si", 0.8331, 0.0002, 0.056], ["Si", 0.6665, 0.1679, 0.056], ["Si", 0.8327, 0.5001, 0.0563], ["Si", 0.0002, 0.8338, 0.0556], ["Si", 0.0001, 0.3337, 0.0568], ["C", 0.1667, 0.5, 0.0695], ["C", 0.3333, 0.8333, 0.0695], ["C", 0.1667, 1.0, 0.0695], ["C", 0.3333, 0.3333, 0.0695], ["C", 0.5, 0.6667, 0.0695], ["C", 0.5, 0.1667, 0.0695], ["C", 0.6667, 0.5, 0.0695], ["C", 0.8333, 0.8333, 0.0695], ["C", 0.6667, 1.0, 0.0695], ["C", 0.8333, 0.3333, 0.0695], ["C", 0.0, 0.6667, 0.0695], ["C", 0.0, 0.1667, 0.0695], ["Si", 0.1667, 0.5, 0.1115], ["Si", 0.3333, 0.8333, 0.1115], ["Si", 0.1667, 1.0, 0.1115], ["Si", 0.3333, 0.3333, 0.1115], ["Si", 0.5, 0.6667, 0.1115], ["Si", 0.5, 0.1667, 0.1115], ["Si", 0.6667, 0.5, 0.1115], ["Si", 0.8333, 0.8333, 0.1115], ["Si", 0.6667, 1.0, 0.1115], ["Si", 0.8333, 0.3333, 0.1115], ["Si", 0.0, 0.6667, 0.1115], ["Si", 0.0, 0.1667, 0.1115], ["C", 0.1667, 0.6667, 0.1254], ["C", 0.3333, 0.0, 0.1254], ["C", 0.1667, 0.1667, 0.1254], ["C", 0.3333, 0.5, 0.1254], ["C", 0.5, 0.8333, 0.1254], ["C", 0.5, 0.3333, 0.1254], ["C", 0.6667, 0.6667, 0.1254], ["C", 0.8333, 0.0, 0.1254], ["C", 0.6667, 0.1667, 0.1254], ["C", 0.8333, 0.5, 0.1254], ["C", 0.0, 0.8333, 0.1254], ["C", 0.0, 0.3333, 0.1254], ["Si", 0.1667, 0.6667, 0.1672], ["Si", 0.3333, 0.0, 0.1672], ["Si", 0.1667, 0.1667, 0.1672], ["Si", 0.3333, 0.5, 0.1672], ["Si", 0.5, 0.8333, 0.1672], ["Si", 0.5, 0.3333, 0.1672], ["Si", 0.6667, 0.6667, 0.1672], ["Si", 0.8333, 0.0, 0.1672], ["Si", 0.6667, 0.1667, 0.1672], ["Si", 0.8333, 0.5, 0.1672], ["Si", 0.0, 0.8333, 0.1672], ["Si", 0.0, 0.3333, 0.1672], ["C", 1.0, 0.5, 0.181], ["C", 0.1667, 0.8333, 0.181], ["C", 0.0, 0.0, 0.181], ["C", 0.1667, 0.3333, 0.181], ["C", 0.3333, 0.6667, 0.181], ["C", 0.3333, 0.1667, 0.181], ["C", 0.5, 0.5, 0.181], ["C", 0.6667, 0.8333, 0.181], ["C", 0.5, 1.0, 0.181], ["C", 0.6667, 0.3333, 0.181], ["C", 0.8333, 0.6667, 0.181], ["C", 0.8333, 0.1667, 0.181], ["Si", 1.0, 0.5, 0.2229], ["Si", 0.1667, 0.8333, 0.2229], ["Si", 0.0, 0.0, 0.2229], ["Si", 0.1667, 0.3333, 0.2229], ["Si", 0.3333, 0.6667, 0.2229], ["Si", 0.3333, 0.1667, 0.2229], ["Si", 0.5, 0.5, 0.2229], ["Si", 0.6667, 0.8333, 0.2229], ["Si", 0.5, 1.0, 0.2229], ["Si", 0.6667, 0.3333, 0.2229], ["Si", 0.8333, 0.6667, 0.2229], ["Si", 0.8333, 0.1667, 0.2229], ["C", 0.1667, 0.6667, 0.2369], ["C", 0.3333, 0.0, 0.2369], ["C", 0.1667, 0.1667, 0.2369], ["C", 0.3333, 0.5, 0.2369], ["C", 0.5, 0.8333, 0.2369], ["C", 0.5, 0.3333, 0.2369], ["C", 0.6667, 0.6667, 0.2369], ["C", 0.8333, 0.0, 0.2369], ["C", 0.6667, 0.1667, 0.2369], ["C", 0.8333, 0.5, 0.2369], ["C", 0.0, 0.8333, 0.2369], ["C", 0.0, 0.3333, 0.2369], ["H", 0.1667, 0.6667, 0.2605], ["H", 0.3333, 0.0, 0.2605], ["H", 0.1667, 0.1667, 0.2605], ["H", 0.3333, 0.5, 0.2605], ["H", 0.5, 0.8333, 0.2605], ["H", 0.5, 0.3333, 0.2605], ["H", 0.6667, 0.6667, 0.2605], ["H", 0.8333, 0.0, 0.2605], ["H", 0.6667, 0.1667, 0.2605], ["H", 0.8333, 0.5, 0.2605], ["H", 0.0, 0.8333, 0.2605], ["H", 0.0, 0.3333, 0.2605], ["N", 0.9382, 0.6652, 0.6919], ["O", 0.6388, 0.3979, 0.7915], ["O", 0.2608, 0.4873, 0.8426], ["O", 0.6837, 0.0755, 0.9157], ["O", 0.6662, 0.3615, 0.9631], ["O", 0.7765, 0.8931, 0.819], ["Si", 0.4335, 0.5697, 0.8347], ["O", 0.6683, 0.9055, 0.7682], ["O", 0.6401, 0.3389, 0.6408], ["O", 0.2058, 0.7627, 0.7877], ["O", 0.4655, 0.2545, 0.9233], ["O", 0.514, 0.3518, 0.693], ["Si", 0.6818, 0.0399, 0.9498], ["O", 0.8117, 0.3089, 0.7074], ["O", 0.8868, 0.8863, 0.6869], ["Si", 0.1513, 0.609, 0.7714], ["Ti", 0.3444, 0.2452, 0.7299], ["O", 0.2217, 0.2022, 0.6944], ["Si", 0.4987, 0.5208, 0.8933], ["Si", 0.0488, 0.9853, 0.7678], ["O", 0.4821, 0.9792, 0.64], ["O", 0.8678, 0.1115, 0.7279], ["O", 0.4117, 0.3616, 0.8779], ["Si", 0.6006, 0.9569, 0.8895], ["O", 0.4951, 0.9841, 0.8689], ["Si", 0.8238, 0.717, 0.6766], ["O", 0.0001, 0.5214, 0.6451], ["Ti", 0.6941, 0.2288, 0.8038], ["Si", 0.4998, 0.2619, 0.6629], ["N", 0.0051, 0.3678, 0.9129], ["N", 0.1756, 0.1712, 0.9128], ["O", 0.1366, 0.7904, 0.9629], ["O", 0.8622, 0.3892, 0.8171], ["Si", 0.6487, 0.7939, 0.795], ["O", 0.6575, 0.6499, 0.687], ["Si", 0.8102, 0.064, 0.7613], ["O", 0.2246, 0.6502, 0.9061], ["O", 0.532, 0.0224, 0.9645], ["Si", 0.6116, 0.0607, 0.6633], ["N", 0.5245, 0.2018, 0.8312], ["O", 0.2647, 0.6255, 0.7454], ["O", 0.0348, 0.047, 0.6434], ["Si", 0.408, 0.0519, 0.8519], ["O", 0.9493, 0.0582, 0.7754], ["Si", 0.9847, 0.3271, 0.9469], ["O", 0.1775, 0.6504, 0.6908], ["Ti", 0.0672, 0.3969, 0.8325], ["O", 0.0897, 0.3939, 0.7169], ["Ti", 0.9092, 0.6519, 0.7345], ["O", 0.5546, 0.1571, 0.6806], ["Si", 0.9938, 0.6476, 0.9491], ["O", 0.6924, 0.0836, 0.8233], ["O", 0.9614, 0.8338, 0.7489], ["O", 0.6813, 0.837, 0.6426], ["Ti", 0.8265, 0.9984, 0.6711], ["O", 0.8583, 0.6557, 0.9639], ["O", 0.7288, 0.4921, 0.8467], ["Si", 0.8033, 0.037, 0.8381], ["O", 0.7649, 0.1848, 0.7704], ["O", 0.5008, 0.474, 0.9637], ["Si", 0.8956, 0.53, 0.839], ["O", 0.2959, 0.1776, 0.9672], ["O", 0.2756, 0.9175, 0.8342], ["O", 0.1448, 0.8032, 0.6456], ["O", 0.3657, 0.5627, 0.6973], ["O", 0.1001, 0.9433, 0.7981], ["Si", 0.2248, 0.5578, 0.7121], ["Si", 0.3656, 0.6717, 0.9234], ["O", 0.505, 0.8142, 0.9101], ["O", 0.4943, 0.5023, 0.6414], ["O", 0.9761, 0.6125, 0.9149], ["O", 0.4873, 0.1977, 0.7385], ["O", 0.4312, 0.4071, 0.7546], ["O", 0.9594, 0.1901, 0.8373], ["O", 0.0055, 0.5799, 0.7532], ["Si", 0.5477, 0.4827, 0.7813], ["O", 0.9578, 0.1896, 0.6783], ["Si", 0.3341, 0.2127, 0.8986], ["O", 0.1172, 0.481, 0.7949], ["Si", 0.0558, 0.5274, 0.8977], ["N", 0.3378, 0.183, 0.6444], ["O", 0.3447, 0.6759, 0.9602], ["Si", 0.0649, 0.6609, 0.6684], ["N", 0.838, 0.1865, 0.9641], ["O", 0.3761, 0.6748, 0.6422], ["O", 0.7257, 0.4937, 0.7358], ["O", 0.9887, 0.6927, 0.8248], ["Si", 0.1562, 0.1566, 0.9477], ["Si", 0.5686, 0.4027, 0.9406], ["O", 0.6522, 0.9734, 0.6868], ["O", 0.7635, 0.1319, 0.6423], ["Si", 0.577, 0.3795, 0.8283], ["Ti", 0.4977, 0.6364, 0.6673], ["O", 0.3924, 0.5391, 0.9164], ["O", 0.1949, 0.1098, 0.7511], ["N", 0.4746, 0.4534, 0.817], ["N", 0.0127, 0.5072, 0.861], ["O", 0.7352, 0.9699, 0.8704], ["O", 0.0156, 0.0235, 0.9648], ["O", 0.1862, 0.3268, 0.643], ["O", 0.6815, 0.8924, 0.9628], ["O", 0.1274, 0.3086, 0.9642], ["Si", 0.142, 0.8289, 0.812], ["Si", 0.933, 0.2596, 0.7082], ["O", 0.6292, 0.526, 0.914], ["O", 0.4931, 0.713, 0.8129], ["O", 0.3256, 0.089, 0.8772], ["O", 0.9992, 0.4968, 0.9657], ["Ti", 0.6466, 0.319, 0.7174], ["Si", 0.1886, 0.1902, 0.6596], ["O", 0.6554, 0.6586, 0.7788], ["O", 0.5317, 0.6281, 0.8652], ["O", 0.8328, 0.6849, 0.6418]]}, "structure_after_r2scan": {"lattice_angstrom": [[9.228, 5.328, 0.0], [-9.228, 5.328, 0.0], [0.0, 0.0, 45.182]], "sites_fractional": [["Si", 0.0004, 0.5017, 0.6085], ["Si", 0.1629, 0.8253, 0.6093], ["Si", 0.0082, 0.0072, 0.6067], ["Si", 0.1698, 0.3326, 0.6072], ["Si", 0.3415, 0.6671, 0.6072], ["Si", 0.3358, 0.1672, 0.6058], ["Si", 0.4977, 0.4985, 0.6051], ["Si", 0.6696, 0.8327, 0.6063], ["Si", 0.4951, 0.9937, 0.6041], ["Si", 0.6626, 0.3355, 0.6048], ["Si", 0.8313, 0.6686, 0.6062], ["Si", 0.8212, 0.1619, 0.6068], ["C", 0.1694, 0.6648, 0.594], ["C", 0.3278, 0.9949, 0.5934], ["C", 0.1702, 0.1686, 0.5917], ["C", 0.3313, 0.4984, 0.5921], ["C", 0.5036, 0.8329, 0.5915], ["C", 0.4983, 0.3334, 0.591], ["C", 0.6655, 0.6657, 0.5919], ["C", 0.8365, 0.0023, 0.5936], ["C", 0.6614, 0.1668, 0.5917], ["C", 0.8342, 0.5013, 0.5933], ["C", 0.0015, 0.8351, 0.5939], ["C", 0.9966, 0.3307, 0.5958], ["Si", 0.1675, 0.6664, 0.5517], ["Si", 0.3312, 0.9983, 0.5511], ["Si", 0.1676, 0.1671, 0.5505], ["Si", 0.3327, 0.4996, 0.5508], ["Si", 0.5006, 0.8326, 0.5504], ["Si", 0.4993, 0.3333, 0.5501], ["Si", 0.6662, 0.6664, 0.5506], ["Si", 0.8341, 0.0004, 0.5512], ["Si", 0.6658, 0.1668, 0.5504], ["Si", 0.8337, 0.5004, 0.5512], ["Si", 0.0009, 0.834, 0.5515], ["Si", 0.9994, 0.3329, 0.5519], ["C", 0.1667, 0.5, 0.537], ["C", 0.3333, 0.8333, 0.537], ["C", 0.1667, 1.0, 0.537], ["C", 0.3333, 0.3333, 0.537], ["C", 0.5, 0.6667, 0.537], ["C", 0.5, 0.1667, 0.537], ["C", 0.6667, 0.5, 0.537], ["C", 0.8333, 0.8333, 0.537], ["C", 0.6667, 1.0, 0.537], ["C", 0.8333, 0.3333, 0.537], ["C", 0.0, 0.6667, 0.537], ["C", 0.0, 0.1667, 0.537], ["Si", 0.1667, 0.5, 0.4951], ["Si", 0.3333, 0.8333, 0.4951], ["Si", 0.1667, 1.0, 0.4951], ["Si", 0.3333, 0.3333, 0.4951], ["Si", 0.5, 0.6667, 0.4951], ["Si", 0.5, 0.1667, 0.4951], ["Si", 0.6667, 0.5, 0.4951], ["Si", 0.8333, 0.8333, 0.4951], ["Si", 0.6667, 1.0, 0.4951], ["Si", 0.8333, 0.3333, 0.4951], ["Si", 0.0, 0.6667, 0.4951], ["Si", 0.0, 0.1667, 0.4951], ["C", 0.1667, 0.6667, 0.4811], ["C", 0.3333, 0.0, 0.4811], ["C", 0.1667, 0.1667, 0.4811], ["C", 0.3333, 0.5, 0.4811], ["C", 0.5, 0.8333, 0.4811], ["C", 0.5, 0.3333, 0.4811], ["C", 0.6667, 0.6667, 0.4811], ["C", 0.8333, 0.0, 0.4811], ["C", 0.6667, 0.1667, 0.4811], ["C", 0.8333, 0.5, 0.4811], ["C", 0.0, 0.8333, 0.4811], ["C", 0.0, 0.3333, 0.4811], ["Si", 0.1667, 0.6667, 0.4393], ["Si", 0.3333, 0.0, 0.4393], ["Si", 0.1667, 0.1667, 0.4393], ["Si", 0.3333, 0.5, 0.4393], ["Si", 0.5, 0.8333, 0.4393], ["Si", 0.5, 0.3333, 0.4393], ["Si", 0.6667, 0.6667, 0.4393], ["Si", 0.8333, 0.0, 0.4393], ["Si", 0.6667, 0.1667, 0.4393], ["Si", 0.8333, 0.5, 0.4393], ["Si", 0.0, 0.8333, 0.4393], ["Si", 0.0, 0.3333, 0.4393], ["C", 1.0, 0.5, 0.4255], ["C", 0.1667, 0.8333, 0.4255], ["C", 0.0, 0.0, 0.4255], ["C", 0.1667, 0.3333, 0.4255], ["C", 0.3333, 0.6667, 0.4255], ["C", 0.3333, 0.1667, 0.4255], ["C", 0.5, 0.5, 0.4255], ["C", 0.6667, 0.8333, 0.4255], ["C", 0.5, 1.0, 0.4255], ["C", 0.6667, 0.3333, 0.4255], ["C", 0.8333, 0.6667, 0.4255], ["C", 0.8333, 0.1667, 0.4255], ["Si", 1.0, 0.5, 0.3836], ["Si", 0.1667, 0.8333, 0.3836], ["Si", 0.0, 0.0, 0.3836], ["Si", 0.1667, 0.3333, 0.3836], ["Si", 0.3333, 0.6667, 0.3836], ["Si", 0.3333, 0.1667, 0.3836], ["Si", 0.5, 0.5, 0.3836], ["Si", 0.6667, 0.8333, 0.3836], ["Si", 0.5, 1.0, 0.3836], ["Si", 0.6667, 0.3333, 0.3836], ["Si", 0.8333, 0.6667, 0.3836], ["Si", 0.8333, 0.1667, 0.3836], ["C", 0.1667, 0.6667, 0.3697], ["C", 0.3333, 0.0, 0.3697], ["C", 0.1667, 0.1667, 0.3697], ["C", 0.3333, 0.5, 0.3697], ["C", 0.5, 0.8333, 0.3697], ["C", 0.5, 0.3333, 0.3697], ["C", 0.6667, 0.6667, 0.3697], ["C", 0.8333, 0.0, 0.3697], ["C", 0.6667, 0.1667, 0.3697], ["C", 0.8333, 0.5, 0.3697], ["C", 0.0, 0.8333, 0.3697], ["C", 0.0, 0.3333, 0.3697], ["H", 0.1667, 0.6667, 0.346], ["H", 0.3333, 0.0, 0.346], ["H", 0.1667, 0.1667, 0.346], ["H", 0.3333, 0.5, 0.346], ["H", 0.5, 0.8333, 0.346], ["H", 0.5, 0.3333, 0.346], ["H", 0.6667, 0.6667, 0.346], ["H", 0.8333, 0.0, 0.346], ["H", 0.6667, 0.1667, 0.346], ["H", 0.8333, 0.5, 0.346], ["H", 0.0, 0.8333, 0.346], ["H", 0.0, 0.3333, 0.346], ["Si", 0.0002, 0.4996, 0.0032], ["Si", 0.1631, 0.8272, 0.9988], ["Si", 0.0003, 0.002, 0.0009], ["Si", 0.1628, 0.3299, 0.0014], ["Si", 0.3373, 0.6672, 0.9966], ["Si", 0.327, 0.1671, 0.0018], ["Si", 0.5001, 0.4944, 0.9988], ["Si", 0.6696, 0.843, 0.9983], ["Si", 0.5028, 0.0033, 0.9999], ["Si", 0.6657, 0.3358, 0.9996], ["Si", 0.8366, 0.6659, 0.9993], ["Si", 0.8344, 0.1703, 0.002], ["C", 0.1706, 0.6662, 0.0135], ["C", 0.331, 0.9978, 0.0118], ["C", 0.163, 0.167, 0.0162], ["C", 0.3337, 0.4992, 0.0117], ["C", 0.4991, 0.833, 0.0129], ["C", 0.4988, 0.3309, 0.0146], ["C", 0.6678, 0.6693, 0.0107], ["C", 0.8345, 0.002, 0.0146], ["C", 0.6666, 0.1699, 0.0145], ["C", 0.8329, 0.4999, 0.0147], ["C", 0.0004, 0.8337, 0.0134], ["C", 0.001, 0.3351, 0.0153], ["Si", 0.1684, 0.6671, 0.0555], ["Si", 0.3327, 0.9989, 0.0551], ["Si", 0.1657, 0.1669, 0.0567], ["Si", 0.3335, 0.5, 0.0549], ["Si", 0.4995, 0.8327, 0.055], ["Si", 0.4999, 0.3327, 0.0559], ["Si", 0.6671, 0.6676, 0.0545], ["Si", 0.8333, 0.9999, 0.0559], ["Si", 0.6663, 0.1675, 0.0559], ["Si", 0.8327, 0.4997, 0.0561], ["Si", 0.0, 0.8333, 0.0554], ["Si", 0.0001, 0.3333, 0.0567], ["C", 0.1667, 0.5, 0.0695], ["C", 0.3333, 0.8333, 0.0695], ["C", 0.1667, 1.0, 0.0695], ["C", 0.3333, 0.3333, 0.0695], ["C", 0.5, 0.6667, 0.0695], ["C", 0.5, 0.1667, 0.0695], ["C", 0.6667, 0.5, 0.0695], ["C", 0.8333, 0.8333, 0.0695], ["C", 0.6667, 1.0, 0.0695], ["C", 0.8333, 0.3333, 0.0695], ["C", 0.0, 0.6667, 0.0695], ["C", 0.0, 0.1667, 0.0695], ["Si", 0.1667, 0.5, 0.1115], ["Si", 0.3333, 0.8333, 0.1115], ["Si", 0.1667, 1.0, 0.1115], ["Si", 0.3333, 0.3333, 0.1115], ["Si", 0.5, 0.6667, 0.1115], ["Si", 0.5, 0.1667, 0.1115], ["Si", 0.6667, 0.5, 0.1115], ["Si", 0.8333, 0.8333, 0.1115], ["Si", 0.6667, 1.0, 0.1115], ["Si", 0.8333, 0.3333, 0.1115], ["Si", 0.0, 0.6667, 0.1115], ["Si", 0.0, 0.1667, 0.1115], ["C", 0.1667, 0.6667, 0.1254], ["C", 0.3333, 0.0, 0.1254], ["C", 0.1667, 0.1667, 0.1254], ["C", 0.3333, 0.5, 0.1254], ["C", 0.5, 0.8333, 0.1254], ["C", 0.5, 0.3333, 0.1254], ["C", 0.6667, 0.6667, 0.1254], ["C", 0.8333, 0.0, 0.1254], ["C", 0.6667, 0.1667, 0.1254], ["C", 0.8333, 0.5, 0.1254], ["C", 0.0, 0.8333, 0.1254], ["C", 0.0, 0.3333, 0.1254], ["Si", 0.1667, 0.6667, 0.1672], ["Si", 0.3333, 0.0, 0.1672], ["Si", 0.1667, 0.1667, 0.1672], ["Si", 0.3333, 0.5, 0.1672], ["Si", 0.5, 0.8333, 0.1672], ["Si", 0.5, 0.3333, 0.1672], ["Si", 0.6667, 0.6667, 0.1672], ["Si", 0.8333, 0.0, 0.1672], ["Si", 0.6667, 0.1667, 0.1672], ["Si", 0.8333, 0.5, 0.1672], ["Si", 0.0, 0.8333, 0.1672], ["Si", 0.0, 0.3333, 0.1672], ["C", 1.0, 0.5, 0.181], ["C", 0.1667, 0.8333, 0.181], ["C", 0.0, 0.0, 0.181], ["C", 0.1667, 0.3333, 0.181], ["C", 0.3333, 0.6667, 0.181], ["C", 0.3333, 0.1667, 0.181], ["C", 0.5, 0.5, 0.181], ["C", 0.6667, 0.8333, 0.181], ["C", 0.5, 1.0, 0.181], ["C", 0.6667, 0.3333, 0.181], ["C", 0.8333, 0.6667, 0.181], ["C", 0.8333, 0.1667, 0.181], ["Si", 1.0, 0.5, 0.2229], ["Si", 0.1667, 0.8333, 0.2229], ["Si", 0.0, 0.0, 0.2229], ["Si", 0.1667, 0.3333, 0.2229], ["Si", 0.3333, 0.6667, 0.2229], ["Si", 0.3333, 0.1667, 0.2229], ["Si", 0.5, 0.5, 0.2229], ["Si", 0.6667, 0.8333, 0.2229], ["Si", 0.5, 1.0, 0.2229], ["Si", 0.6667, 0.3333, 0.2229], ["Si", 0.8333, 0.6667, 0.2229], ["Si", 0.8333, 0.1667, 0.2229], ["C", 0.1667, 0.6667, 0.2369], ["C", 0.3333, 0.0, 0.2369], ["C", 0.1667, 0.1667, 0.2369], ["C", 0.3333, 0.5, 0.2369], ["C", 0.5, 0.8333, 0.2369], ["C", 0.5, 0.3333, 0.2369], ["C", 0.6667, 0.6667, 0.2369], ["C", 0.8333, 0.0, 0.2369], ["C", 0.6667, 0.1667, 0.2369], ["C", 0.8333, 0.5, 0.2369], ["C", 0.0, 0.8333, 0.2369], ["C", 0.0, 0.3333, 0.2369], ["H", 0.1667, 0.6667, 0.2605], ["H", 0.3333, 0.0, 0.2605], ["H", 0.1667, 0.1667, 0.2605], ["H", 0.3333, 0.5, 0.2605], ["H", 0.5, 0.8333, 0.2605], ["H", 0.5, 0.3333, 0.2605], ["H", 0.6667, 0.6667, 0.2605], ["H", 0.8333, 0.0, 0.2605], ["H", 0.6667, 0.1667, 0.2605], ["H", 0.8333, 0.5, 0.2605], ["H", 0.0, 0.8333, 0.2605], ["H", 0.0, 0.3333, 0.2605], ["N", 0.9371, 0.6541, 0.6916], ["O", 0.6375, 0.3764, 0.7918], ["O", 0.2609, 0.4711, 0.8422], ["O", 0.683, 0.0634, 0.9152], ["O", 0.6668, 0.3572, 0.9634], ["O", 0.7791, 0.876, 0.8193], ["Si", 0.4336, 0.5528, 0.8342], ["O", 0.6737, 0.8868, 0.768], ["O", 0.6405, 0.3347, 0.6407], ["O", 0.2061, 0.7438, 0.7888], ["O", 0.4659, 0.2466, 0.9241], ["O", 0.5153, 0.3446, 0.6933], ["Si", 0.6812, 0.0349, 0.9496], ["O", 0.8134, 0.2956, 0.7085], ["O", 0.8912, 0.8788, 0.6867], ["Si", 0.1505, 0.5922, 0.7715], ["Ti", 0.3453, 0.2323, 0.7299], ["O", 0.2216, 0.1945, 0.6946], ["Si", 0.4967, 0.507, 0.893], ["Si", 0.0527, 0.9692, 0.7678], ["O", 0.4852, 0.9778, 0.64], ["O", 0.869, 0.0948, 0.7276], ["O", 0.4136, 0.3472, 0.8778], ["Si", 0.6027, 0.9404, 0.8896], ["O", 0.4953, 0.9641, 0.869], ["Si", 0.8242, 0.7089, 0.6766], ["O", 0.0009, 0.5151, 0.6448], ["Ti", 0.6953, 0.2088, 0.8043], ["Si", 0.5013, 0.2572, 0.6629], ["N", 0.0072, 0.3612, 0.913], ["N", 0.1762, 0.1586, 0.9126], ["O", 0.1372, 0.7864, 0.9628], ["O", 0.8625, 0.3705, 0.8176], ["Si", 0.6524, 0.776, 0.7951], ["O", 0.6584, 0.6444, 0.687], ["Si", 0.8142, 0.0463, 0.7614], ["O", 0.2285, 0.6418, 0.9055], ["O", 0.5323, 0.0191, 0.9642], ["Si", 0.6155, 0.0569, 0.6631], ["N", 0.5244, 0.1819, 0.8315], ["O", 0.2656, 0.6126, 0.7456], ["O", 0.0366, 0.0419, 0.6433], ["Si", 0.4084, 0.0338, 0.8526], ["O", 0.9548, 0.0441, 0.7753], ["Si", 0.9838, 0.322, 0.9469], ["O", 0.175, 0.637, 0.691], ["Ti", 0.0673, 0.3807, 0.8325], ["O", 0.0921, 0.3802, 0.7175], ["Ti", 0.9094, 0.6377, 0.7344], ["O", 0.5601, 0.1545, 0.6804], ["Si", 0.9955, 0.6442, 0.9486], ["O", 0.692, 0.0633, 0.824], ["O", 0.9625, 0.8192, 0.7486], ["O", 0.6836, 0.8333, 0.6425], ["Ti", 0.8286, 0.9905, 0.6716], ["O", 0.86, 0.6521, 0.9635], ["O", 0.7273, 0.4724, 0.8468], ["Si", 0.8053, 0.0193, 0.8385], ["O", 0.7686, 0.1658, 0.7711], ["O", 0.5023, 0.4702, 0.9636], ["Si", 0.8943, 0.5125, 0.839], ["O", 0.2949, 0.1734, 0.9672], ["O", 0.2726, 0.8994, 0.8355], ["O", 0.1459, 0.7963, 0.6458], ["O", 0.3651, 0.5518, 0.697], ["O", 0.1033, 0.9264, 0.798], ["Si", 0.2243, 0.5456, 0.7123], ["Si", 0.3664, 0.6588, 0.9234], ["O", 0.5099, 0.7989, 0.9107], ["O", 0.4962, 0.4981, 0.6413], ["O", 0.9813, 0.6075, 0.9146], ["O", 0.4881, 0.1845, 0.7378], ["O", 0.4327, 0.3927, 0.7549], ["O", 0.9606, 0.1731, 0.8375], ["O", 0.0068, 0.5659, 0.7528], ["Si", 0.5509, 0.4653, 0.7815], ["O", 0.959, 0.1817, 0.6783], ["Si", 0.3356, 0.1997, 0.8988], ["O", 0.114, 0.4613, 0.7944], ["Si", 0.059, 0.5198, 0.8975], ["N", 0.3393, 0.1791, 0.6444], ["O", 0.3452, 0.6666, 0.9601], ["Si", 0.0656, 0.6524, 0.6683], ["N", 0.8359, 0.1833, 0.9639], ["O", 0.3777, 0.6706, 0.6422], ["O", 0.7247, 0.4811, 0.7361], ["O", 0.9864, 0.6748, 0.8246], ["Si", 0.1555, 0.1496, 0.9474], ["Si", 0.5687, 0.3966, 0.9407], ["O", 0.6531, 0.9673, 0.6865], ["O", 0.7663, 0.1292, 0.6423], ["Si", 0.5756, 0.3595, 0.8284], ["Ti", 0.4977, 0.6305, 0.6672], ["O", 0.3876, 0.5227, 0.916], ["O", 0.1981, 0.0912, 0.7506], ["N", 0.476, 0.4362, 0.817], ["N", 0.0144, 0.4934, 0.8608], ["O", 0.7377, 0.9516, 0.8709], ["O", 0.0148, 0.0192, 0.9647], ["O", 0.1872, 0.3214, 0.6431], ["O", 0.6817, 0.8893, 0.9631], ["O", 0.1261, 0.3034, 0.964], ["Si", 0.1417, 0.811, 0.8126], ["Si", 0.9347, 0.2468, 0.709], ["O", 0.6291, 0.5172, 0.9138], ["O", 0.4944, 0.6953, 0.8122], ["O", 0.332, 0.0748, 0.8785], ["O", 0.9991, 0.4933, 0.9655], ["Ti", 0.6479, 0.3078, 0.7173], ["Si", 0.1898, 0.1849, 0.6598], ["O", 0.6615, 0.6412, 0.7794], ["O", 0.5298, 0.6135, 0.865], ["O", 0.832, 0.6782, 0.6418]]}, "definitions": "The barrier for holes is the channel's valence edge less the insulator's, and that for electrons is the insulator's conduction edge less the channel's. By our own rule, the glass's valence edge passes over one filled level for every 20 anions, which in oxides usually puts it 0.2 to 0.7 eV under the highest, and with nitrogen can put it further. Its conduction edge passes over up to as many empty levels that are spread over fewer than ten atoms.", "run_times": ["r²SCAN and HSE06 on the channel's crystal (8 atoms): 8 s on 16 vCPUs (Intel Xeon).", "melt, quench and vibrations of the glass with PET-MAD, 6 runs (116 atoms): 2,561 to 2,648 s each on 4 vCPUs (AMD EPYC).", "r²SCAN relaxation of the glass in the DFT code, 6 runs (116 atoms): 139 to 370 s each on 16 vCPUs (Intel Xeon).", "levels of the glass in the DFT code, once with HSE06 and twice with dielectric-dependent PBE0, 6 runs (116 atoms): 276 to 743 s each on 16 vCPUs (Intel Xeon).", "melt and quench of the insulator on the channel with PET-MAD, 10 runs (281 atoms): 1,237 to 2,406 s each on 16 vCPUs (AMD EPYC).", "r²SCAN relaxation of the stack in the DFT code, 10 runs (377 atoms): 210 to 534 s each on 16 vCPUs (Intel Xeon)."]}